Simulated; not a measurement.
{"formula": "MgPd8Au2", "space_group": "C2/m", "property": "Mössbauer parameters", "of": {"nucleus": "197Au"}, "method": {"name": "r²SCAN", "program": "dft", "known_error": "Those of linear gold(I) were 11 to 38% too small, and those of square-planar gold(III) up to 1.9 mm/s off, most of all where the measured one is near zero. These runs use the DFT code's usual PAW data, as the ground state did."}, "notes": ["The hyperfine field rests on the calculated magnetic order, leaves out its orbital and dipolar parts, which can be as large, and isn't given as a value. It has hardly been tested at this nucleus, and may be several times off.", "Spin–orbit coupling is left out, which can move the gradients at and beside Au. In our tests it moved some heavy elements' by next to nothing, and Bi's in Bi₂Se₃ by over half.", "The gradients are those of the magnetic state, whose order, uneven filling of the orbitals or slight distortion can give a site a gradient or an asymmetry that the structure's symmetry forbids."], "caution": "The crystal's structure or ground state is in some doubt; see the notes after the results.", "structure": {"cell": {"a": 14.227, "b": 3.954, "c": 6.284, "beta": 105.85}, "sites": [["Mg", "2a", 0, 0, 0], ["Pd", "4i", 0.0884, 0, 0.4492], ["Pd", "4i", 0.1795, 0, 0.9096], ["Pd", "4i", 0.3665, 0, 0.824], ["Pd", "4i", 0.4558, 0, 0.2721], ["Au", "4i", 0.2742, 0, 0.361]], "relaxed_in": "r²SCAN", "starting_structure": "a calculated one from the Alexandria database"}, "values": {"sites": {"Au": {"isomer_shift_mm_per_s": null, "quadrupole_splitting_mm_per_s": -0.09, "Vzz_1e21_V_per_m2": -0.81, "asymmetry": 0.73, "Vzz_axis": "at 43° to its shortest bond (to Pd)", "contact_hyperfine_field_T": null}}}, "ground_state": {"method": "r²SCAN", "program": "dft", "energy_above_hull_meV_per_atom": 12, "magnetic_order": "ferromagnetic", "kind_of_order_is_decided_in_this_method": false}, "notes_on_the_results": {"notes": ["The parameters are for atoms at rest. Velocities are for the γ ray of 77.3 keV. The splitting has the sign of eQVzz, for the ground level's tabulated quadrupole moment Q of +547 mb (Stone, IAEA, INDC(NDS)-0833, 2021).", "At Au the isomer shift comes out as +0.97 mm/s.", "At Au, a coarser mesh of k-points changes the quadrupole splitting by 0.01 mm/s.", "At Au the calculation gives a contact hyperfine field of −7.9 T, counted as positive along the crystal's net spin moment.", "By Löwdin's projections in the DFT code, Au's d orbitals hold 9.72 electrons, and dxy + dx²−y² − (dxz + dyz)/2 − dz² is 0.00, with z along the axis of Vzz. These counts move charge from anions to cations, so they compare only between sites with like neighbours, and to about 0.03 electron. A positive imbalance makes Vzz more positive, but uneven p orbitals, which aren't counted, often outweigh it.", "The isomer shift is against a source in Pt, from the density at the nucleus by a straight line that is fitted to the measured shifts of 12 sites. It misses those by nearly a fifth of their range, so the shift isn't given as a value.", "The remaining notes are on the crystal's structure and ground state.", "The magnetic order is undecided, since the lowest states are too close to rank with confidence. DFT often gives a metal weak moments that the real one lacks, so this one's may not be real."]}, "run_times": {"this_property": ["r²SCAN single point with electric field gradients (11 atoms, 1,250 k-points, spin-polarised): 3.5 min on 16 vCPUs (Intel Xeon).", "r²SCAN single point with electric field gradients on a coarser k-mesh as a check (11 atoms, 600 k-points, spin-polarised): 44 s on 16 vCPUs (Intel Xeon).", "r²SCAN single point (11 atoms, 600 k-points, spin-polarised): 1.7 min on 16 vCPUs (AMD EPYC).", "Together these used 94 vCPU-minutes."]}}